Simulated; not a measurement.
{"series": "on hydroxylated α-Al₂O₃(0001), with 15.3 bridging OH per nm²: TaL₅ binds at O–H and loses L as HL", "what_changes": "the ligand L", "about": "These values are gathered from the members' own records, and the series may have further members that aren't given here. A pair of members is compared in the methods that have both. The methods disagree on it if two put it in opposite orders, each by more than any stated margin, and it's otherwise too close to tell if one is within that margin. Signs are counted likewise. A percentage is null where the mean size is within the margin. Agreement between methods doesn't show that they're right.", "quantities": [{"quantity": "the barrier from the lowest earlier minimum on the surface to the saddle, in eV", "methods_and_checks": ["Plane-wave PAW DFT on slabs in VASP 6.6.1, with no zero-point terms. A learned potential proposed the structures, r²SCAN+rVV10 converged them, and any other method is a single point on those. This sort of step missed our check against measurements. Against 4 measured apparent activation energies, of silanes with silica's OH and of water with Al–CH₃, with zero-point terms added, r²SCAN+rVV10 was off by 0.27 eV on average (31% of their mean size), and too low in 2. On the same structures the error was 0.26 eV (30%) in HSE06-D3(BJ), 0.28 eV (33%) in rev-vdW-DF2, 0.48 eV (56%) in RPBE. Of 5 differences over 0.3 eV between those cases, r²SCAN+rVV10 had the right sign in 3, and was off by 0.45 eV (55%) on average. One reference was measured in supercritical CO₂, and one is our slope through two measured rates. No barrier of a metal precursor, or on a nitride, was checked. As a rough test of energies, one molecule's ligand exchanges in r²SCAN+rVV10 released this share of a whole cycle's measured heat, which includes the film's condensation: 72% for Al₂O₃. These checks, and any counts of repeated searches, are from calculations in our DFT code, another code. On our DFT code's structures for 81 cases, VASP's barriers and energies differed from that code's by a mean 0.016 eV in r²SCAN+rVV10 (1.4% of their mean size), by 0.009 eV or less in HSE06-D3(BJ) and RPBE (under 1%), and by 0.031 eV in rev-vdW-DF2 (3%). In the 38 quickest of 64 cases that were repeated whole, r²SCAN+rVV10's values differed by a median 0.013 eV (1%). But three of those searches ended with another path or site, and had values up to fourfold, or 1.5 eV, apart. RPBE has no dispersion term, so can put a state that dispersion binds, as it does a large adsorbed molecule, far too high. The methods' agreement is therefore also counted without it."], "members": [{"member": "F (monomer)", "r²SCAN+rVV10": 0.64, "HSE06-D3(BJ)": 0.73, "rev-vdW-DF2": 0.72, "RPBE": 1.19}, {"member": "OEt (monomer)", "note": "Its own record lists a doubt. Its largest rise ends at a product far above its lowest.", "r²SCAN+rVV10": 0.59, "HSE06-D3(BJ)": 0.6, "rev-vdW-DF2": 0.48, "RPBE": 0.6}], "agreement": {"margin": 0.03, "all methods but RPBE": {"on_each_member's_sign": {"agree": 2, "disagree": 0}, "on_each_pair's_order": {"agree": 1, "disagree": 0}}, "all methods": {"on_each_member's_sign": {"agree": 2, "disagree": 0}, "on_each_pair's_order": {"agree": 1, "disagree": 0}}, "HSE06-D3(BJ) against r²SCAN+rVV10": {"on_each_member's_sign": {"agree": 2, "disagree": 0}, "on_each_pair's_order": {"agree": 1, "disagree": 0}, "mean_difference": 0.05, "mean_absolute_difference_as_percent_of_the_mean_size": 8.1, "mean_absolute_difference_in_changes_between_members_as_percent_of_their_mean_size": 160.0}, "rev-vdW-DF2 against r²SCAN+rVV10": {"on_each_member's_sign": {"agree": 2, "disagree": 0}, "on_each_pair's_order": {"agree": 1, "disagree": 0}, "mean_difference": -0.015, "mean_absolute_difference_as_percent_of_the_mean_size": 15.4, "mean_absolute_difference_in_changes_between_members_as_percent_of_their_mean_size": 380.0}, "RPBE against r²SCAN+rVV10": {"on_each_member's_sign": {"agree": 2, "disagree": 0}, "on_each_pair's_order": {"agree": 1, "disagree": 0}, "mean_difference": 0.28, "mean_absolute_difference_as_percent_of_the_mean_size": 45.5, "mean_absolute_difference_in_changes_between_members_as_percent_of_their_mean_size": 1080.0}}}, {"quantity": "the largest rise on the whole way from the reactants to the products, any desorption included, in eV", "methods_and_checks": ["Plane-wave PAW DFT on slabs in VASP 6.6.1, with no zero-point terms. A learned potential proposed the structures, r²SCAN+rVV10 converged them, and any other method is a single point on those. This sort of step missed our check against measurements. Against 4 measured apparent activation energies, of silanes with silica's OH and of water with Al–CH₃, with zero-point terms added, r²SCAN+rVV10 was off by 0.27 eV on average (31% of their mean size), and too low in 2. On the same structures the error was 0.26 eV (30%) in HSE06-D3(BJ), 0.28 eV (33%) in rev-vdW-DF2, 0.48 eV (56%) in RPBE. Of 5 differences over 0.3 eV between those cases, r²SCAN+rVV10 had the right sign in 3, and was off by 0.45 eV (55%) on average. One reference was measured in supercritical CO₂, and one is our slope through two measured rates. No barrier of a metal precursor, or on a nitride, was checked. As a rough test of energies, one molecule's ligand exchanges in r²SCAN+rVV10 released this share of a whole cycle's measured heat, which includes the film's condensation: 72% for Al₂O₃. These checks, and any counts of repeated searches, are from calculations in our DFT code, another code. On our DFT code's structures for 81 cases, VASP's barriers and energies differed from that code's by a mean 0.016 eV in r²SCAN+rVV10 (1.4% of their mean size), by 0.009 eV or less in HSE06-D3(BJ) and RPBE (under 1%), and by 0.031 eV in rev-vdW-DF2 (3%). In the 38 quickest of 64 cases that were repeated whole, r²SCAN+rVV10's values differed by a median 0.013 eV (1%). But three of those searches ended with another path or site, and had values up to fourfold, or 1.5 eV, apart. RPBE has no dispersion term, so can put a state that dispersion binds, as it does a large adsorbed molecule, far too high. The methods' agreement is therefore also counted without it."], "members": [{"member": "F (monomer)", "r²SCAN+rVV10": 0.76, "HSE06-D3(BJ)": 0.73, "rev-vdW-DF2": 0.72, "RPBE": 1.19}, {"member": "OEt (monomer)", "note": "Its own record lists a doubt. Its largest rise ends at a product far above its lowest.", "r²SCAN+rVV10": 1.64, "HSE06-D3(BJ)": 1.48, "rev-vdW-DF2": 1.52, "RPBE": 1.19}], "agreement": {"margin": 0.03, "all methods but RPBE": {"on_each_member's_sign": {"agree": 2, "disagree": 0}, "on_each_pair's_order": {"agree": 1, "disagree": 0}}, "all methods": {"on_each_member's_sign": {"agree": 2, "disagree": 0}, "on_each_pair's_order": {"agree": 0, "disagree": 0, "too_close_to_tell": 1}}, "HSE06-D3(BJ) against r²SCAN+rVV10": {"on_each_member's_sign": {"agree": 2, "disagree": 0}, "on_each_pair's_order": {"agree": 1, "disagree": 0}, "mean_difference": -0.095, "mean_absolute_difference_as_percent_of_the_mean_size": 7.9, "mean_absolute_difference_in_changes_between_members_as_percent_of_their_mean_size": 14.8}, "rev-vdW-DF2 against r²SCAN+rVV10": {"on_each_member's_sign": {"agree": 2, "disagree": 0}, "on_each_pair's_order": {"agree": 1, "disagree": 0}, "mean_difference": -0.08, "mean_absolute_difference_as_percent_of_the_mean_size": 6.7, "mean_absolute_difference_in_changes_between_members_as_percent_of_their_mean_size": 9.1}, "RPBE against r²SCAN+rVV10": {"on_each_member's_sign": {"agree": 2, "disagree": 0}, "on_each_pair's_order": {"agree": 0, "disagree": 0, "too_close_to_tell": 1}, "mean_difference": -0.01, "mean_absolute_difference_as_percent_of_the_mean_size": 36.7, "mean_absolute_difference_in_changes_between_members_as_percent_of_their_mean_size": 100.0}}}, {"quantity": "the saddle's energy from the gas, in eV", "methods_and_checks": ["Plane-wave PAW DFT on slabs in VASP 6.6.1, with no zero-point terms. A learned potential proposed the structures, r²SCAN+rVV10 converged them, and any other method is a single point on those. This sort of step missed our check against measurements. Against 4 measured apparent activation energies, of silanes with silica's OH and of water with Al–CH₃, with zero-point terms added, r²SCAN+rVV10 was off by 0.27 eV on average (31% of their mean size), and too low in 2. On the same structures the error was 0.26 eV (30%) in HSE06-D3(BJ), 0.28 eV (33%) in rev-vdW-DF2, 0.48 eV (56%) in RPBE. Of 5 differences over 0.3 eV between those cases, r²SCAN+rVV10 had the right sign in 3, and was off by 0.45 eV (55%) on average. One reference was measured in supercritical CO₂, and one is our slope through two measured rates. No barrier of a metal precursor, or on a nitride, was checked. As a rough test of energies, one molecule's ligand exchanges in r²SCAN+rVV10 released this share of a whole cycle's measured heat, which includes the film's condensation: 72% for Al₂O₃. These checks, and any counts of repeated searches, are from calculations in our DFT code, another code. On our DFT code's structures for 81 cases, VASP's barriers and energies differed from that code's by a mean 0.016 eV in r²SCAN+rVV10 (1.4% of their mean size), by 0.009 eV or less in HSE06-D3(BJ) and RPBE (under 1%), and by 0.031 eV in rev-vdW-DF2 (3%). In the 38 quickest of 64 cases that were repeated whole, r²SCAN+rVV10's values differed by a median 0.013 eV (1%). But three of those searches ended with another path or site, and had values up to fourfold, or 1.5 eV, apart. RPBE has no dispersion term, so can put a state that dispersion binds, as it does a large adsorbed molecule, far too high. The methods' agreement is therefore also counted without it."], "members": [{"member": "F (monomer)", "r²SCAN+rVV10": -1.39, "HSE06-D3(BJ)": -1.29, "rev-vdW-DF2": -1.05, "RPBE": 0.51}, {"member": "OEt (monomer)", "note": "Its own record lists a doubt. Its largest rise ends at a product far above its lowest.", "r²SCAN+rVV10": -1.53, "HSE06-D3(BJ)": -1.6, "rev-vdW-DF2": -1.42, "RPBE": 1.19}], "agreement": {"margin": 0.03, "all methods but RPBE": {"on_each_member's_sign": {"agree": 2, "disagree": 0}, "on_each_pair's_order": {"agree": 1, "disagree": 0}}, "all methods": {"on_each_member's_sign": {"agree": 0, "disagree": 2}, "on_each_pair's_order": {"agree": 0, "disagree": 1}}, "HSE06-D3(BJ) against r²SCAN+rVV10": {"on_each_member's_sign": {"agree": 2, "disagree": 0}, "on_each_pair's_order": {"agree": 1, "disagree": 0}, "mean_difference": 0.015, "mean_absolute_difference_as_percent_of_the_mean_size": 5.8, "mean_absolute_difference_in_changes_between_members_as_percent_of_their_mean_size": 121.4}, "rev-vdW-DF2 against r²SCAN+rVV10": {"on_each_member's_sign": {"agree": 2, "disagree": 0}, "on_each_pair's_order": {"agree": 1, "disagree": 0}, "mean_difference": 0.225, "mean_absolute_difference_as_percent_of_the_mean_size": 15.4, "mean_absolute_difference_in_changes_between_members_as_percent_of_their_mean_size": 164.3}, "RPBE against r²SCAN+rVV10": {"on_each_member's_sign": {"agree": 0, "disagree": 2}, "on_each_pair's_order": {"agree": 0, "disagree": 1}, "mean_difference": 2.31, "mean_absolute_difference_as_percent_of_the_mean_size": 158.2, "mean_absolute_difference_in_changes_between_members_as_percent_of_their_mean_size": 585.7}}}, {"quantity": "the adsorption energy, in eV", "methods_and_checks": ["Plane-wave PAW DFT on slabs in VASP 6.6.1, with no zero-point terms. A learned potential proposed the structures, r²SCAN+rVV10 converged them, and any other method is a single point on those. This sort of step missed our check against measurements. Against 4 measured apparent activation energies, of silanes with silica's OH and of water with Al–CH₃, with zero-point terms added, r²SCAN+rVV10 was off by 0.27 eV on average (31% of their mean size), and too low in 2. On the same structures the error was 0.26 eV (30%) in HSE06-D3(BJ), 0.28 eV (33%) in rev-vdW-DF2, 0.48 eV (56%) in RPBE. Of 5 differences over 0.3 eV between those cases, r²SCAN+rVV10 had the right sign in 3, and was off by 0.45 eV (55%) on average. One reference was measured in supercritical CO₂, and one is our slope through two measured rates. No barrier of a metal precursor, or on a nitride, was checked. As a rough test of energies, one molecule's ligand exchanges in r²SCAN+rVV10 released this share of a whole cycle's measured heat, which includes the film's condensation: 72% for Al₂O₃. These checks, and any counts of repeated searches, are from calculations in our DFT code, another code. On our DFT code's structures for 81 cases, VASP's barriers and energies differed from that code's by a mean 0.016 eV in r²SCAN+rVV10 (1.4% of their mean size), by 0.009 eV or less in HSE06-D3(BJ) and RPBE (under 1%), and by 0.031 eV in rev-vdW-DF2 (3%). In the 38 quickest of 64 cases that were repeated whole, r²SCAN+rVV10's values differed by a median 0.013 eV (1%). But three of those searches ended with another path or site, and had values up to fourfold, or 1.5 eV, apart. RPBE has no dispersion term, so can put a state that dispersion binds, as it does a large adsorbed molecule, far too high. The methods' agreement is therefore also counted without it."], "members": [{"member": "F (monomer)", "note": "In its adsorbed state a bond of the surface's own has already changed.", "r²SCAN+rVV10": -2.03, "HSE06-D3(BJ)": -2.03, "rev-vdW-DF2": -1.76, "RPBE": -0.68}, {"member": "OEt (monomer)", "note": "Its own record lists a doubt. Its largest rise ends at a product far above its lowest.", "r²SCAN+rVV10": -2.12, "HSE06-D3(BJ)": -2.21, "rev-vdW-DF2": -1.9, "RPBE": 0.59}], "agreement": {"margin": 0.03, "all methods but RPBE": {"on_each_member's_sign": {"agree": 2, "disagree": 0}, "on_each_pair's_order": {"agree": 1, "disagree": 0}}, "all methods": {"on_each_member's_sign": {"agree": 1, "disagree": 1}, "on_each_pair's_order": {"agree": 0, "disagree": 1}}, "HSE06-D3(BJ) against r²SCAN+rVV10": {"on_each_member's_sign": {"agree": 2, "disagree": 0}, "on_each_pair's_order": {"agree": 1, "disagree": 0}, "mean_difference": -0.045, "mean_absolute_difference_as_percent_of_the_mean_size": 2.2, "mean_absolute_difference_in_changes_between_members_as_percent_of_their_mean_size": 100.0}, "rev-vdW-DF2 against r²SCAN+rVV10": {"on_each_member's_sign": {"agree": 2, "disagree": 0}, "on_each_pair's_order": {"agree": 1, "disagree": 0}, "mean_difference": 0.245, "mean_absolute_difference_as_percent_of_the_mean_size": 11.8, "mean_absolute_difference_in_changes_between_members_as_percent_of_their_mean_size": 55.6}, "RPBE against r²SCAN+rVV10": {"on_each_member's_sign": {"agree": 1, "disagree": 1}, "on_each_pair's_order": {"agree": 0, "disagree": 1}, "mean_difference": 2.03, "mean_absolute_difference_as_percent_of_the_mean_size": 97.8, "mean_absolute_difference_in_changes_between_members_as_percent_of_their_mean_size": 1511.1}}}, {"quantity": "the reaction energy, in eV", "methods_and_checks": ["Plane-wave PAW DFT on slabs in VASP 6.6.1, with no zero-point terms. A learned potential proposed the structures, r²SCAN+rVV10 converged them, and any other method is a single point on those. This sort of step missed our check against measurements. Against 4 measured apparent activation energies, of silanes with silica's OH and of water with Al–CH₃, with zero-point terms added, r²SCAN+rVV10 was off by 0.27 eV on average (31% of their mean size), and too low in 2. On the same structures the error was 0.26 eV (30%) in HSE06-D3(BJ), 0.28 eV (33%) in rev-vdW-DF2, 0.48 eV (56%) in RPBE. Of 5 differences over 0.3 eV between those cases, r²SCAN+rVV10 had the right sign in 3, and was off by 0.45 eV (55%) on average. One reference was measured in supercritical CO₂, and one is our slope through two measured rates. No barrier of a metal precursor, or on a nitride, was checked. As a rough test of energies, one molecule's ligand exchanges in r²SCAN+rVV10 released this share of a whole cycle's measured heat, which includes the film's condensation: 72% for Al₂O₃. These checks, and any counts of repeated searches, are from calculations in our DFT code, another code. On our DFT code's structures for 81 cases, VASP's barriers and energies differed from that code's by a mean 0.016 eV in r²SCAN+rVV10 (1.4% of their mean size), by 0.009 eV or less in HSE06-D3(BJ) and RPBE (under 1%), and by 0.031 eV in rev-vdW-DF2 (3%). In the 38 quickest of 64 cases that were repeated whole, r²SCAN+rVV10's values differed by a median 0.013 eV (1%). But three of those searches ended with another path or site, and had values up to fourfold, or 1.5 eV, apart. RPBE has no dispersion term, so can put a state that dispersion binds, as it does a large adsorbed molecule, far too high. The methods' agreement is therefore also counted without it."], "members": [{"member": "F (monomer)", "r²SCAN+rVV10": -1.56, "HSE06-D3(BJ)": -1.7, "rev-vdW-DF2": -1.35, "RPBE": -0.33}, {"member": "OEt (monomer)", "note": "Its own record lists a doubt. Its largest rise ends at a product far above its lowest.", "r²SCAN+rVV10": -1.34, "HSE06-D3(BJ)": -1.52, "rev-vdW-DF2": -1.14, "RPBE": 0.7}], "agreement": {"margin": 0.03, "all methods but RPBE": {"on_each_member's_sign": {"agree": 2, "disagree": 0}, "on_each_pair's_order": {"agree": 1, "disagree": 0}}, "all methods": {"on_each_member's_sign": {"agree": 1, "disagree": 1}, "on_each_pair's_order": {"agree": 1, "disagree": 0}}, "HSE06-D3(BJ) against r²SCAN+rVV10": {"on_each_member's_sign": {"agree": 2, "disagree": 0}, "on_each_pair's_order": {"agree": 1, "disagree": 0}, "mean_difference": -0.16, "mean_absolute_difference_as_percent_of_the_mean_size": 11.0, "mean_absolute_difference_in_changes_between_members_as_percent_of_their_mean_size": 18.2}, "rev-vdW-DF2 against r²SCAN+rVV10": {"on_each_member's_sign": {"agree": 2, "disagree": 0}, "on_each_pair's_order": {"agree": 1, "disagree": 0}, "mean_difference": 0.205, "mean_absolute_difference_as_percent_of_the_mean_size": 14.1, "mean_absolute_difference_in_changes_between_members_as_percent_of_their_mean_size": 4.5}, "RPBE against r²SCAN+rVV10": {"on_each_member's_sign": {"agree": 1, "disagree": 1}, "on_each_pair's_order": {"agree": 1, "disagree": 0}, "mean_difference": 1.64, "mean_absolute_difference_as_percent_of_the_mean_size": 112.8, "mean_absolute_difference_in_changes_between_members_as_percent_of_their_mean_size": 368.2}}}]}